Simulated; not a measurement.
{"material": "amorphous Zr₀.₇Sc₀.₃O₁.₈₅ on 4H-SiC", "family": "amorphous insulators on GaN and silicon carbide", "design": {"channel": "4H-SiC", "host": "Zr", "guest": "Sc", "share": 0.3, "nitrogen": 0}, "what": "one periodic stack of partly crystallised Zr₀.₇Sc₀.₃O₁.₈₅ and 4H-SiC(0001), with two interfaces", "formula": "Sc10Zr23C120H24O73Si120", "method": "Quenched from the melt with the learned potential PET-MAD, and partly relaxed in r²SCAN with the channel's inner planes held. The barriers use this stack's line-up, HSE06 edges for the channel, and dielectric-dependent PBE0 edges for the vibrating glass. The channel is two mirrored halves, whose backs are capped with hydrogen and face each other across a gap.", "check_against_measurements": {"summary": "Barriers for holes were compared with 18 photoemission values from three groups, mostly of simple oxides on GaN. A change of insulator within one group's values was 0.63 eV off, against 1.03 eV for predicting no change, but among the metal oxides alone it was hardly better than predicting no change. Barriers for electrons failed the same check (1.6 eV off, no better than no change), and oxynitrides, the interface's own dipole and the other properties are unchecked.", "properties": {"barrier for holes": {"bar": "missed, with an error in a change of 0.63 eV, where 0.5 was allowed and predicting no change gives 1.03", "least_change_taken_as_resolved": "0.65 eV"}}, "failed": {"barrier for electrons": "an error in a change of 1.63 eV, against a bar of 0.50 and 1.60 for predicting no change"}}, "known_limit": "Against 12 measured cases on GaN and SiC, ten of this method's conduction edges were within about 0.8 eV, as often high as low. MgO's was about 3 eV too low, and that of an oxide of Al and Ti 1.5 eV too high. So a change in the barrier for electrons between insulators was no better than predicting none.", "caveats": ["By our own rule, a cell is partly crystallised if its cations' strongest Bragg peak is over half a perfect crystal's. Glassy ones have 0.15 to 0.4 of it, and some lie between.", "The hybrid's gaps of these glasses can miss those of real films by about 2 eV either way. Silica's is 9.9 eV against a measured 8.9 (Afanas'ev and Stesmans, 2000), and MgO's barriers on GaN are 2.3 eV for holes and 0.1 for electrons, against a measured 1.2 and 2.8 (Supardan and colleagues, 2019)."], "quench_ps": 13.8, "partly_crystallised": true, "strongest_bragg_peak_of_the_cations": 0.696, "barriers_ev": {"electrons": 0.379, "holes": 2.17}, "r2scan_gap_at_one_k_point_ev": 2.822, "largest_force_left_ev_angstrom": 0.133, "structure_from_learned_potential": {"lattice_angstrom": [[9.228, 5.328, 0.0], [-9.228, 5.328, 0.0], [0.0, 0.0, 43.67]], "sites_fractional": [["Si", 0.001, 0.5019, 0.6276], ["Si", 0.1678, 0.8367, 0.628], ["Si", 0.9996, 0.007, 0.6298], ["Si", 0.1664, 0.3377, 0.6259], ["Si", 0.3347, 0.67, 0.6283], ["Si", 0.3299, 0.1689, 0.628], ["Si", 0.5032, 0.5028, 0.6284], ["Si", 0.6692, 0.8374, 0.6282], ["Si", 0.4977, 0.0054, 0.6287], ["Si", 0.6695, 0.3361, 0.627], ["Si", 0.8349, 0.6675, 0.6261], ["Si", 0.8317, 0.1694, 0.6272], ["C", 0.1673, 0.6698, 0.6137], ["C", 0.3313, 0.0031, 0.6133], ["C", 0.1654, 0.1692, 0.6134], ["C", 0.3364, 0.5037, 0.6135], ["C", 0.5011, 0.8378, 0.6147], ["C", 0.4997, 0.3339, 0.6141], ["C", 0.6676, 0.6693, 0.6133], ["C", 0.8346, 0.0035, 0.6136], ["C", 0.6652, 0.1683, 0.6131], ["C", 0.8352, 0.5013, 0.6123], ["C", 0.0012, 0.8389, 0.6145], ["C", 0.9993, 0.3358, 0.6126], ["Si", 0.1667, 0.6673, 0.5702], ["Si", 0.3328, 0.0005, 0.5701], ["Si", 0.166, 0.1664, 0.57], ["Si", 0.3343, 0.5009, 0.5701], ["Si", 0.5002, 0.8344, 0.5706], ["Si", 0.4997, 0.3331, 0.5702], ["Si", 0.6664, 0.6671, 0.57], ["Si", 0.8338, 0.0005, 0.5702], ["Si", 0.6661, 0.1667, 0.57], ["Si", 0.8337, 0.4998, 0.5695], ["Si", 0.0003, 0.8347, 0.5704], ["Si", 0.9996, 0.3337, 0.5697], ["C", 0.1667, 0.5, 0.5556], ["C", 0.3333, 0.8333, 0.5556], ["C", 0.1667, 1.0, 0.5556], ["C", 0.3333, 0.3333, 0.5556], ["C", 0.5, 0.6667, 0.5556], ["C", 0.5, 0.1667, 0.5556], ["C", 0.6667, 0.5, 0.5556], ["C", 0.8333, 0.8333, 0.5556], ["C", 0.6667, 1.0, 0.5556], ["C", 0.8333, 0.3333, 0.5556], ["C", 0.0, 0.6667, 0.5556], ["C", 0.0, 0.1667, 0.5556], ["Si", 0.1667, 0.5, 0.5122], ["Si", 0.3333, 0.8333, 0.5122], ["Si", 0.1667, 1.0, 0.5122], ["Si", 0.3333, 0.3333, 0.5122], ["Si", 0.5, 0.6667, 0.5122], ["Si", 0.5, 0.1667, 0.5122], ["Si", 0.6667, 0.5, 0.5122], ["Si", 0.8333, 0.8333, 0.5122], ["Si", 0.6667, 1.0, 0.5122], ["Si", 0.8333, 0.3333, 0.5122], ["Si", 0.0, 0.6667, 0.5122], ["Si", 0.0, 0.1667, 0.5122], ["C", 0.1667, 0.6667, 0.4978], ["C", 0.3333, 0.0, 0.4978], ["C", 0.1667, 0.1667, 0.4978], ["C", 0.3333, 0.5, 0.4978], ["C", 0.5, 0.8333, 0.4978], ["C", 0.5, 0.3333, 0.4978], ["C", 0.6667, 0.6667, 0.4978], ["C", 0.8333, 0.0, 0.4978], ["C", 0.6667, 0.1667, 0.4978], ["C", 0.8333, 0.5, 0.4978], ["C", 0.0, 0.8333, 0.4978], ["C", 0.0, 0.3333, 0.4978], ["Si", 0.1667, 0.6667, 0.4545], ["Si", 0.3333, 0.0, 0.4545], ["Si", 0.1667, 0.1667, 0.4545], ["Si", 0.3333, 0.5, 0.4545], ["Si", 0.5, 0.8333, 0.4545], ["Si", 0.5, 0.3333, 0.4545], ["Si", 0.6667, 0.6667, 0.4545], ["Si", 0.8333, 0.0, 0.4545], ["Si", 0.6667, 0.1667, 0.4545], ["Si", 0.8333, 0.5, 0.4545], ["Si", 0.0, 0.8333, 0.4545], ["Si", 0.0, 0.3333, 0.4545], ["C", 1.0, 0.5, 0.4403], ["C", 0.1667, 0.8333, 0.4403], ["C", 0.0, 0.0, 0.4403], ["C", 0.1667, 0.3333, 0.4403], ["C", 0.3333, 0.6667, 0.4403], ["C", 0.3333, 0.1667, 0.4403], ["C", 0.5, 0.5, 0.4403], ["C", 0.6667, 0.8333, 0.4403], ["C", 0.5, 1.0, 0.4403], ["C", 0.6667, 0.3333, 0.4403], ["C", 0.8333, 0.6667, 0.4403], ["C", 0.8333, 0.1667, 0.4403], ["Si", 1.0, 0.5, 0.3969], ["Si", 0.1667, 0.8333, 0.3969], ["Si", 0.0, 0.0, 0.3969], ["Si", 0.1667, 0.3333, 0.3969], ["Si", 0.3333, 0.6667, 0.3969], ["Si", 0.3333, 0.1667, 0.3969], ["Si", 0.5, 0.5, 0.3969], ["Si", 0.6667, 0.8333, 0.3969], ["Si", 0.5, 1.0, 0.3969], ["Si", 0.6667, 0.3333, 0.3969], ["Si", 0.8333, 0.6667, 0.3969], ["Si", 0.8333, 0.1667, 0.3969], ["C", 0.1667, 0.6667, 0.3825], ["C", 0.3333, 0.0, 0.3825], ["C", 0.1667, 0.1667, 0.3825], ["C", 0.3333, 0.5, 0.3825], ["C", 0.5, 0.8333, 0.3825], ["C", 0.5, 0.3333, 0.3825], ["C", 0.6667, 0.6667, 0.3825], ["C", 0.8333, 0.0, 0.3825], ["C", 0.6667, 0.1667, 0.3825], ["C", 0.8333, 0.5, 0.3825], ["C", 0.0, 0.8333, 0.3825], ["C", 0.0, 0.3333, 0.3825], ["H", 0.1667, 0.6667, 0.358], ["H", 0.3333, 0.0, 0.358], ["H", 0.1667, 0.1667, 0.358], ["H", 0.3333, 0.5, 0.358], ["H", 0.5, 0.8333, 0.358], ["H", 0.5, 0.3333, 0.358], ["H", 0.6667, 0.6667, 0.358], ["H", 0.8333, 0.0, 0.358], ["H", 0.6667, 0.1667, 0.358], ["H", 0.8333, 0.5, 0.358], ["H", 0.0, 0.8333, 0.358], ["H", 0.0, 0.3333, 0.358], ["Si", 0.9992, 0.4992, 0.0002], ["Si", 0.1644, 0.8341, 0.0008], ["Si", 0.9989, 0.0026, 0.0002], ["Si", 0.1692, 0.3394, 0.0004], ["Si", 0.3385, 0.6706, 0.0005], ["Si", 0.3374, 0.1676, 0.0003], ["Si", 0.5028, 0.5018, 0.9989], ["Si", 0.6708, 0.8392, 0.9983], ["Si", 0.4999, 0.0013, 0.999], ["Si", 0.6671, 0.3339, 0.0014], ["Si", 0.8356, 0.6693, 0.0001], ["Si", 0.8344, 0.1679, 0.9995], ["C", 0.167, 0.667, 0.0139], ["C", 0.3329, 0.0001, 0.0145], ["C", 0.1695, 0.1699, 0.0133], ["C", 0.3366, 0.5028, 0.0144], ["C", 0.5034, 0.8367, 0.0138], ["C", 0.5008, 0.3345, 0.0147], ["C", 0.6682, 0.6698, 0.0132], ["C", 0.8347, 0.0031, 0.0146], ["C", 0.6674, 0.167, 0.0142], ["C", 0.8347, 0.5014, 0.0145], ["C", 0.0001, 0.8365, 0.0148], ["C", 0.0007, 0.3347, 0.0144], ["Si", 0.1667, 0.6666, 0.0576], ["Si", 0.3334, 0.0002, 0.0577], ["Si", 0.1672, 0.1672, 0.0574], ["Si", 0.3341, 0.5005, 0.0576], ["Si", 0.501, 0.8341, 0.0573], ["Si", 0.4998, 0.3335, 0.0578], ["Si", 0.6667, 0.6675, 0.057], ["Si", 0.8333, 0.0004, 0.0576], ["Si", 0.6667, 0.1662, 0.0575], ["Si", 0.8337, 0.5003, 0.0578], ["Si", 0.9998, 0.8341, 0.0578], ["Si", 1.0, 0.3336, 0.0577], ["C", 0.1667, 0.5, 0.0719], ["C", 0.3333, 0.8333, 0.0719], ["C", 0.1667, 1.0, 0.0719], ["C", 0.3333, 0.3333, 0.0719], ["C", 0.5, 0.6667, 0.0719], ["C", 0.5, 0.1667, 0.0719], ["C", 0.6667, 0.5, 0.0719], ["C", 0.8333, 0.8333, 0.0719], ["C", 0.6667, 1.0, 0.0719], ["C", 0.8333, 0.3333, 0.0719], ["C", 0.0, 0.6667, 0.0719], ["C", 0.0, 0.1667, 0.0719], ["Si", 0.1667, 0.5, 0.1153], ["Si", 0.3333, 0.8333, 0.1153], ["Si", 0.1667, 1.0, 0.1153], ["Si", 0.3333, 0.3333, 0.1153], ["Si", 0.5, 0.6667, 0.1153], ["Si", 0.5, 0.1667, 0.1153], ["Si", 0.6667, 0.5, 0.1153], ["Si", 0.8333, 0.8333, 0.1153], ["Si", 0.6667, 1.0, 0.1153], ["Si", 0.8333, 0.3333, 0.1153], ["Si", 0.0, 0.6667, 0.1153], ["Si", 0.0, 0.1667, 0.1153], ["C", 0.1667, 0.6667, 0.1298], ["C", 0.3333, 0.0, 0.1298], ["C", 0.1667, 0.1667, 0.1298], ["C", 0.3333, 0.5, 0.1298], ["C", 0.5, 0.8333, 0.1298], ["C", 0.5, 0.3333, 0.1298], ["C", 0.6667, 0.6667, 0.1298], ["C", 0.8333, 0.0, 0.1298], ["C", 0.6667, 0.1667, 0.1298], ["C", 0.8333, 0.5, 0.1298], ["C", 0.0, 0.8333, 0.1298], ["C", 0.0, 0.3333, 0.1298], ["Si", 0.1667, 0.6667, 0.173], ["Si", 0.3333, 0.0, 0.173], ["Si", 0.1667, 0.1667, 0.173], ["Si", 0.3333, 0.5, 0.173], ["Si", 0.5, 0.8333, 0.173], ["Si", 0.5, 0.3333, 0.173], ["Si", 0.6667, 0.6667, 0.173], ["Si", 0.8333, 0.0, 0.173], ["Si", 0.6667, 0.1667, 0.173], ["Si", 0.8333, 0.5, 0.173], ["Si", 0.0, 0.8333, 0.173], ["Si", 0.0, 0.3333, 0.173], ["C", 1.0, 0.5, 0.1873], ["C", 0.1667, 0.8333, 0.1873], ["C", 0.0, 0.0, 0.1873], ["C", 0.1667, 0.3333, 0.1873], ["C", 0.3333, 0.6667, 0.1873], ["C", 0.3333, 0.1667, 0.1873], ["C", 0.5, 0.5, 0.1873], ["C", 0.6667, 0.8333, 0.1873], ["C", 0.5, 1.0, 0.1873], ["C", 0.6667, 0.3333, 0.1873], ["C", 0.8333, 0.6667, 0.1873], ["C", 0.8333, 0.1667, 0.1873], ["Si", 1.0, 0.5, 0.2306], ["Si", 0.1667, 0.8333, 0.2306], ["Si", 0.0, 0.0, 0.2306], ["Si", 0.1667, 0.3333, 0.2306], ["Si", 0.3333, 0.6667, 0.2306], ["Si", 0.3333, 0.1667, 0.2306], ["Si", 0.5, 0.5, 0.2306], ["Si", 0.6667, 0.8333, 0.2306], ["Si", 0.5, 1.0, 0.2306], ["Si", 0.6667, 0.3333, 0.2306], ["Si", 0.8333, 0.6667, 0.2306], ["Si", 0.8333, 0.1667, 0.2306], ["C", 0.1667, 0.6667, 0.2451], ["C", 0.3333, 0.0, 0.2451], ["C", 0.1667, 0.1667, 0.2451], ["C", 0.3333, 0.5, 0.2451], ["C", 0.5, 0.8333, 0.2451], ["C", 0.5, 0.3333, 0.2451], ["C", 0.6667, 0.6667, 0.2451], ["C", 0.8333, 0.0, 0.2451], ["C", 0.6667, 0.1667, 0.2451], ["C", 0.8333, 0.5, 0.2451], ["C", 0.0, 0.8333, 0.2451], ["C", 0.0, 0.3333, 0.2451], ["H", 0.1667, 0.6667, 0.2696], ["H", 0.3333, 0.0, 0.2696], ["H", 0.1667, 0.1667, 0.2696], ["H", 0.3333, 0.5, 0.2696], ["H", 0.5, 0.8333, 0.2696], ["H", 0.5, 0.3333, 0.2696], ["H", 0.6667, 0.6667, 0.2696], ["H", 0.8333, 0.0, 0.2696], ["H", 0.6667, 0.1667, 0.2696], ["H", 0.8333, 0.5, 0.2696], ["H", 0.0, 0.8333, 0.2696], ["H", 0.0, 0.3333, 0.2696], ["O", 0.9963, 0.4874, 0.9614], ["Sc", 0.5145, 0.3489, 0.9351], ["O", 0.6345, 0.3075, 0.9034], ["Sc", 0.122, 0.0639, 0.872], ["O", 0.8703, 0.5221, 0.7138], ["O", 0.5043, 0.4903, 0.9619], ["O", 0.1716, 0.8421, 0.6664], ["Sc", 0.9996, 0.7298, 0.698], ["O", 0.2914, 0.4344, 0.7154], ["O", 0.1811, 0.6445, 0.7302], ["Zr", 0.6757, 0.5096, 0.6939], ["O", 0.8868, 0.5438, 0.9076], ["O", 0.3949, 0.6785, 0.8699], ["O", 0.6871, 0.8626, 0.9614], ["O", 0.8275, 0.3971, 0.8402], ["O", 0.824, 0.1745, 0.6643], ["O", 0.6777, 0.9101, 0.8895], ["Zr", 0.7246, 0.2382, 0.8081], ["O", 0.5228, 0.5016, 0.6658], ["Zr", 0.7969, 0.2871, 0.698], ["Sc", 0.4559, 0.5903, 0.743], ["Sc", 0.4642, 0.7244, 0.8227], ["O", 0.8401, 0.6546, 0.6632], ["O", 0.848, 0.3349, 0.7684], ["O", 0.6846, 0.3476, 0.6649], ["Zr", 0.7461, 0.4666, 0.8707], ["O", 0.6736, 0.8004, 0.8259], ["Zr", 0.802, 0.9228, 0.7027], ["Zr", 0.5785, 0.9575, 0.7524], ["O", 0.3102, 0.1658, 0.7897], ["Sc", 0.3269, 0.9573, 0.9334], ["Zr", 0.7416, 0.7758, 0.8692], ["O", 0.1637, 0.3409, 0.6635], ["O", 0.9581, 0.8776, 0.7905], ["O", 0.1823, 0.7263, 0.9118], ["Zr", 0.8108, 0.0019, 0.928], ["Sc", 0.8055, 0.4932, 0.7587], ["O", 0.6028, 0.5218, 0.7362], ["O", 0.1594, 0.9812, 0.9135], ["O", 0.8364, 0.1729, 0.9618], ["O", 0.6434, 0.38, 0.7885], ["O", 0.6848, 0.8454, 0.6655], ["O", 0.4261, 0.9666, 0.8935], ["O", 0.342, 0.2964, 0.9074], ["O", 0.532, 0.09, 0.7834], ["O", 0.6648, 0.3339, 0.9638], ["Zr", 0.3306, 0.0076, 0.6964], ["O", 0.0058, 0.4978, 0.6655], ["O", 0.8541, 0.8226, 0.9102], ["O", 0.3069, 0.1698, 0.7265], ["O", 0.169, 0.3478, 0.9623], ["O", 0.136, 0.8993, 0.7238], ["Zr", 0.3555, 0.4528, 0.8726], ["O", 0.4858, 0.0005, 0.9621], ["O", 0.7638, 0.1082, 0.8376], ["O", 0.979, 0.628, 0.7826], ["O", 0.8666, 0.6772, 0.8524], ["Zr", 0.2844, 0.7814, 0.8681], ["O", 0.1681, 0.6808, 0.8278], ["O", 0.0165, 0.1255, 0.9059], ["Zr", 0.6302, 0.0782, 0.8737], ["O", 0.4338, 0.9686, 0.7278], ["Zr", 0.1683, 0.1828, 0.9364], ["O", 0.7713, 0.0677, 0.7801], ["O", 0.2129, 0.8882, 0.7861], ["O", 0.1971, 0.9338, 0.8477], ["O", 0.0513, 0.1515, 0.7875], ["Zr", 0.9576, 0.2297, 0.7567], ["Zr", 0.4824, 0.3058, 0.7575], ["O", 0.3641, 0.5098, 0.8278], ["O", 0.9987, 0.0138, 0.9624], ["O", 0.3986, 0.4292, 0.7722], ["O", 0.8363, 0.7629, 0.7128], ["Zr", 0.1755, 0.5209, 0.695], ["O", 0.6143, 0.8064, 0.7314], ["O", 0.3423, 0.1674, 0.9613], ["O", 0.339, 0.6659, 0.9629], ["O", 0.4117, 0.7345, 0.7766], ["O", 0.4813, 0.0195, 0.6655], ["O", 0.7516, 0.096, 0.7228], ["O", 0.5528, 0.1876, 0.8424], ["Zr", 0.177, 0.2134, 0.6967], ["O", 0.4476, 0.9047, 0.8357], ["O", 0.5903, 0.5454, 0.8759], ["O", 0.7779, 0.1676, 0.9069], ["Sc", 0.8576, 0.993, 0.8127], ["O", 0.0137, 0.0887, 0.7282], ["Zr", 0.0262, 0.7696, 0.8193], ["Zr", 0.1768, 0.6352, 0.7765], ["Sc", 0.8041, 0.3319, 0.9332], ["O", 0.9359, 0.9528, 0.8511], ["O", 0.2307, 0.2547, 0.8496], ["Zr", 0.1804, 0.5533, 0.9348], ["O", 0.8534, 0.6733, 0.9632], ["O", 0.0024, 0.0259, 0.6682], ["O", 0.202, 0.4496, 0.9011], ["O", 0.6245, 0.3049, 0.7227], ["O", 0.1549, 0.8306, 0.9632], ["O", 0.3239, 0.6598, 0.6655], ["O", 0.9986, 0.3356, 0.715], ["Sc", 0.2428, 0.3283, 0.8037], ["Zr", 0.3785, 0.0416, 0.8164], ["O", 0.3103, 0.1646, 0.6666], ["Zr", 0.984, 0.7534, 0.9278], ["Zr", 0.1298, 0.0065, 0.7627], ["O", 0.1321, 0.4291, 0.7793]]}, "structure_after_r2scan": {"lattice_angstrom": [[9.228, 5.328, 0.0], [-9.228, 5.328, 0.0], [0.0, 0.0, 43.67]], "sites_fractional": [["Si", 0.0014, 0.5022, 0.6275], ["Si", 0.1692, 0.8348, 0.6285], ["Si", 0.9982, 0.0027, 0.6292], ["Si", 0.165, 0.3335, 0.6259], ["Si", 0.3323, 0.665, 0.6292], ["Si", 0.3293, 0.1659, 0.6283], ["Si", 0.5022, 0.5006, 0.628], ["Si", 0.6698, 0.834, 0.6284], ["Si", 0.4993, 0.0039, 0.6287], ["Si", 0.6677, 0.3334, 0.627], ["Si", 0.8366, 0.6658, 0.6259], ["Si", 0.8305, 0.1677, 0.6267], ["C", 0.1681, 0.6687, 0.6136], ["C", 0.3323, 0.0013, 0.6137], ["C", 0.1648, 0.1663, 0.6133], ["C", 0.3349, 0.5006, 0.6137], ["C", 0.5004, 0.8343, 0.6156], ["C", 0.4985, 0.3318, 0.6141], ["C", 0.6683, 0.6672, 0.6133], ["C", 0.8335, 0.0013, 0.6135], ["C", 0.6646, 0.1668, 0.6127], ["C", 0.8343, 0.4988, 0.6123], ["C", 0.0023, 0.8369, 0.6143], ["C", 0.9992, 0.3348, 0.6129], ["Si", 0.167, 0.6671, 0.5703], ["Si", 0.333, 0.0001, 0.5703], ["Si", 0.1661, 0.166, 0.57], ["Si", 0.334, 0.5004, 0.5702], ["Si", 0.4999, 0.8335, 0.5709], ["Si", 0.4994, 0.3326, 0.5703], ["Si", 0.6667, 0.6667, 0.57], ["Si", 0.8335, 0.0, 0.5702], ["Si", 0.6659, 0.1665, 0.5698], ["Si", 0.8336, 0.4993, 0.5696], ["Si", 0.0007, 0.8345, 0.5704], ["Si", 0.9996, 0.3338, 0.5698], ["C", 0.1667, 0.5, 0.5556], ["C", 0.3333, 0.8333, 0.5556], ["C", 0.1667, 1.0, 0.5556], ["C", 0.3333, 0.3333, 0.5556], ["C", 0.5, 0.6667, 0.5556], ["C", 0.5, 0.1667, 0.5556], ["C", 0.6667, 0.5, 0.5556], ["C", 0.8333, 0.8333, 0.5556], ["C", 0.6667, 1.0, 0.5556], ["C", 0.8333, 0.3333, 0.5556], ["C", 0.0, 0.6667, 0.5556], ["C", 0.0, 0.1667, 0.5556], ["Si", 0.1667, 0.5, 0.5122], ["Si", 0.3333, 0.8333, 0.5122], ["Si", 0.1667, 1.0, 0.5122], ["Si", 0.3333, 0.3333, 0.5122], ["Si", 0.5, 0.6667, 0.5122], ["Si", 0.5, 0.1667, 0.5122], ["Si", 0.6667, 0.5, 0.5122], ["Si", 0.8333, 0.8333, 0.5122], ["Si", 0.6667, 1.0, 0.5122], ["Si", 0.8333, 0.3333, 0.5122], ["Si", 0.0, 0.6667, 0.5122], ["Si", 0.0, 0.1667, 0.5122], ["C", 0.1667, 0.6667, 0.4978], ["C", 0.3333, 0.0, 0.4978], ["C", 0.1667, 0.1667, 0.4978], ["C", 0.3333, 0.5, 0.4978], ["C", 0.5, 0.8333, 0.4978], ["C", 0.5, 0.3333, 0.4978], ["C", 0.6667, 0.6667, 0.4978], ["C", 0.8333, 0.0, 0.4978], ["C", 0.6667, 0.1667, 0.4978], ["C", 0.8333, 0.5, 0.4978], ["C", 0.0, 0.8333, 0.4978], ["C", 0.0, 0.3333, 0.4978], ["Si", 0.1667, 0.6667, 0.4545], ["Si", 0.3333, 0.0, 0.4545], ["Si", 0.1667, 0.1667, 0.4545], ["Si", 0.3333, 0.5, 0.4545], ["Si", 0.5, 0.8333, 0.4545], ["Si", 0.5, 0.3333, 0.4545], ["Si", 0.6667, 0.6667, 0.4545], ["Si", 0.8333, 0.0, 0.4545], ["Si", 0.6667, 0.1667, 0.4545], ["Si", 0.8333, 0.5, 0.4545], ["Si", 0.0, 0.8333, 0.4545], ["Si", 0.0, 0.3333, 0.4545], ["C", 1.0, 0.5, 0.4403], ["C", 0.1667, 0.8333, 0.4403], ["C", 0.0, 0.0, 0.4403], ["C", 0.1667, 0.3333, 0.4403], ["C", 0.3333, 0.6667, 0.4403], ["C", 0.3333, 0.1667, 0.4403], ["C", 0.5, 0.5, 0.4403], ["C", 0.6667, 0.8333, 0.4403], ["C", 0.5, 1.0, 0.4403], ["C", 0.6667, 0.3333, 0.4403], ["C", 0.8333, 0.6667, 0.4403], ["C", 0.8333, 0.1667, 0.4403], ["Si", 1.0, 0.5, 0.3969], ["Si", 0.1667, 0.8333, 0.3969], ["Si", 0.0, 0.0, 0.3969], ["Si", 0.1667, 0.3333, 0.3969], ["Si", 0.3333, 0.6667, 0.3969], ["Si", 0.3333, 0.1667, 0.3969], ["Si", 0.5, 0.5, 0.3969], ["Si", 0.6667, 0.8333, 0.3969], ["Si", 0.5, 1.0, 0.3969], ["Si", 0.6667, 0.3333, 0.3969], ["Si", 0.8333, 0.6667, 0.3969], ["Si", 0.8333, 0.1667, 0.3969], ["C", 0.1667, 0.6667, 0.3825], ["C", 0.3333, 0.0, 0.3825], ["C", 0.1667, 0.1667, 0.3825], ["C", 0.3333, 0.5, 0.3825], ["C", 0.5, 0.8333, 0.3825], ["C", 0.5, 0.3333, 0.3825], ["C", 0.6667, 0.6667, 0.3825], ["C", 0.8333, 0.0, 0.3825], ["C", 0.6667, 0.1667, 0.3825], ["C", 0.8333, 0.5, 0.3825], ["C", 0.0, 0.8333, 0.3825], ["C", 0.0, 0.3333, 0.3825], ["H", 0.1667, 0.6667, 0.358], ["H", 0.3333, 0.0, 0.358], ["H", 0.1667, 0.1667, 0.358], ["H", 0.3333, 0.5, 0.358], ["H", 0.5, 0.8333, 0.358], ["H", 0.5, 0.3333, 0.358], ["H", 0.6667, 0.6667, 0.358], ["H", 0.8333, 0.0, 0.358], ["H", 0.6667, 0.1667, 0.358], ["H", 0.8333, 0.5, 0.358], ["H", 0.0, 0.8333, 0.358], ["H", 0.0, 0.3333, 0.358], ["Si", 0.9979, 0.4956, 0.0001], ["Si", 0.1626, 0.8294, 0.0003], ["Si", 0.9984, 0.0015, 0.9994], ["Si", 0.1664, 0.3351, 0.0018], ["Si", 0.3358, 0.6673, 0.0004], ["Si", 0.3327, 0.1648, 0.0001], ["Si", 0.5003, 0.4971, 0.9982], ["Si", 0.6688, 0.8346, 0.9983], ["Si", 0.4973, 0.9991, 0.9984], ["Si", 0.6659, 0.3309, 0.0013], ["Si", 0.8343, 0.6657, 0.9997], ["Si", 0.8323, 0.1636, 0.9992], ["C", 0.1655, 0.6638, 0.014], ["C", 0.3304, 0.9974, 0.0139], ["C", 0.1668, 0.167, 0.014], ["C", 0.3355, 0.5005, 0.0143], ["C", 0.5015, 0.8343, 0.0133], ["C", 0.4991, 0.3312, 0.0144], ["C", 0.6662, 0.6656, 0.0128], ["C", 0.8331, 0.9994, 0.0143], ["C", 0.6657, 0.1639, 0.0139], ["C", 0.8335, 0.4988, 0.0143], ["C", 0.999, 0.8344, 0.014], ["C", 0.9978, 0.331, 0.0147], ["Si", 0.1662, 0.6658, 0.0575], ["Si", 0.3328, 0.9996, 0.0574], ["Si", 0.1666, 0.1663, 0.0576], ["Si", 0.3343, 0.5003, 0.0575], ["Si", 0.5006, 0.8338, 0.057], ["Si", 0.4996, 0.3329, 0.0576], ["Si", 0.6663, 0.6665, 0.0568], ["Si", 0.8331, 0.9997, 0.0574], ["Si", 0.6663, 0.1655, 0.0573], ["Si", 0.8336, 0.4998, 0.0576], ["Si", 0.9996, 0.8339, 0.0574], ["Si", 0.9991, 0.3327, 0.0578], ["C", 0.1667, 0.5, 0.0719], ["C", 0.3333, 0.8333, 0.0719], ["C", 0.1667, 1.0, 0.0719], ["C", 0.3333, 0.3333, 0.0719], ["C", 0.5, 0.6667, 0.0719], ["C", 0.5, 0.1667, 0.0719], ["C", 0.6667, 0.5, 0.0719], ["C", 0.8333, 0.8333, 0.0719], ["C", 0.6667, 1.0, 0.0719], ["C", 0.8333, 0.3333, 0.0719], ["C", 0.0, 0.6667, 0.0719], ["C", 0.0, 0.1667, 0.0719], ["Si", 0.1667, 0.5, 0.1153], ["Si", 0.3333, 0.8333, 0.1153], ["Si", 0.1667, 1.0, 0.1153], ["Si", 0.3333, 0.3333, 0.1153], ["Si", 0.5, 0.6667, 0.1153], ["Si", 0.5, 0.1667, 0.1153], ["Si", 0.6667, 0.5, 0.1153], ["Si", 0.8333, 0.8333, 0.1153], ["Si", 0.6667, 1.0, 0.1153], ["Si", 0.8333, 0.3333, 0.1153], ["Si", 0.0, 0.6667, 0.1153], ["Si", 0.0, 0.1667, 0.1153], ["C", 0.1667, 0.6667, 0.1298], ["C", 0.3333, 0.0, 0.1298], ["C", 0.1667, 0.1667, 0.1298], ["C", 0.3333, 0.5, 0.1298], ["C", 0.5, 0.8333, 0.1298], ["C", 0.5, 0.3333, 0.1298], ["C", 0.6667, 0.6667, 0.1298], ["C", 0.8333, 0.0, 0.1298], ["C", 0.6667, 0.1667, 0.1298], ["C", 0.8333, 0.5, 0.1298], ["C", 0.0, 0.8333, 0.1298], ["C", 0.0, 0.3333, 0.1298], ["Si", 0.1667, 0.6667, 0.173], ["Si", 0.3333, 0.0, 0.173], ["Si", 0.1667, 0.1667, 0.173], ["Si", 0.3333, 0.5, 0.173], ["Si", 0.5, 0.8333, 0.173], ["Si", 0.5, 0.3333, 0.173], ["Si", 0.6667, 0.6667, 0.173], ["Si", 0.8333, 0.0, 0.173], ["Si", 0.6667, 0.1667, 0.173], ["Si", 0.8333, 0.5, 0.173], ["Si", 0.0, 0.8333, 0.173], ["Si", 0.0, 0.3333, 0.173], ["C", 1.0, 0.5, 0.1873], ["C", 0.1667, 0.8333, 0.1873], ["C", 0.0, 0.0, 0.1873], ["C", 0.1667, 0.3333, 0.1873], ["C", 0.3333, 0.6667, 0.1873], ["C", 0.3333, 0.1667, 0.1873], ["C", 0.5, 0.5, 0.1873], ["C", 0.6667, 0.8333, 0.1873], ["C", 0.5, 1.0, 0.1873], ["C", 0.6667, 0.3333, 0.1873], ["C", 0.8333, 0.6667, 0.1873], ["C", 0.8333, 0.1667, 0.1873], ["Si", 1.0, 0.5, 0.2306], ["Si", 0.1667, 0.8333, 0.2306], ["Si", 0.0, 0.0, 0.2306], ["Si", 0.1667, 0.3333, 0.2306], ["Si", 0.3333, 0.6667, 0.2306], ["Si", 0.3333, 0.1667, 0.2306], ["Si", 0.5, 0.5, 0.2306], ["Si", 0.6667, 0.8333, 0.2306], ["Si", 0.5, 1.0, 0.2306], ["Si", 0.6667, 0.3333, 0.2306], ["Si", 0.8333, 0.6667, 0.2306], ["Si", 0.8333, 0.1667, 0.2306], ["C", 0.1667, 0.6667, 0.2451], ["C", 0.3333, 0.0, 0.2451], ["C", 0.1667, 0.1667, 0.2451], ["C", 0.3333, 0.5, 0.2451], ["C", 0.5, 0.8333, 0.2451], ["C", 0.5, 0.3333, 0.2451], ["C", 0.6667, 0.6667, 0.2451], ["C", 0.8333, 0.0, 0.2451], ["C", 0.6667, 0.1667, 0.2451], ["C", 0.8333, 0.5, 0.2451], ["C", 0.0, 0.8333, 0.2451], ["C", 0.0, 0.3333, 0.2451], ["H", 0.1667, 0.6667, 0.2696], ["H", 0.3333, 0.0, 0.2696], ["H", 0.1667, 0.1667, 0.2696], ["H", 0.3333, 0.5, 0.2696], ["H", 0.5, 0.8333, 0.2696], ["H", 0.5, 0.3333, 0.2696], ["H", 0.6667, 0.6667, 0.2696], ["H", 0.8333, 0.0, 0.2696], ["H", 0.6667, 0.1667, 0.2696], ["H", 0.8333, 0.5, 0.2696], ["H", 0.0, 0.8333, 0.2696], ["H", 0.0, 0.3333, 0.2696], ["O", 0.9965, 0.4816, 0.9612], ["Sc", 0.5092, 0.3315, 0.9357], ["O", 0.6226, 0.2773, 0.9038], ["Sc", 0.1136, 0.0283, 0.8723], ["O", 0.8318, 0.4693, 0.7137], ["O", 0.4969, 0.4787, 0.961], ["O", 0.1762, 0.8383, 0.6667], ["Sc", 0.0098, 0.6979, 0.6982], ["O", 0.2774, 0.4131, 0.7161], ["O", 0.1327, 0.6113, 0.7289], ["Zr", 0.6797, 0.5147, 0.6919], ["O", 0.876, 0.5112, 0.9071], ["O", 0.3632, 0.6274, 0.8692], ["O", 0.6843, 0.8514, 0.9611], ["O", 0.8089, 0.3539, 0.84], ["O", 0.818, 0.171, 0.6635], ["O", 0.6724, 0.8779, 0.8886], ["Zr", 0.7109, 0.201, 0.8067], ["O", 0.5209, 0.5017, 0.6655], ["Zr", 0.76, 0.2459, 0.6988], ["Sc", 0.446, 0.5507, 0.7436], ["Sc", 0.4515, 0.6847, 0.8215], ["O", 0.8477, 0.6543, 0.663], ["O", 0.8266, 0.3015, 0.7659], ["O", 0.6767, 0.3427, 0.665], ["Zr", 0.7349, 0.4313, 0.8706], ["O", 0.6623, 0.7667, 0.8258], ["Zr", 0.7978, 0.8929, 0.704], ["Zr", 0.563, 0.9198, 0.7498], ["O", 0.2967, 0.1268, 0.7895], ["Sc", 0.3207, 0.9271, 0.9317], ["Zr", 0.7368, 0.7434, 0.8685], ["O", 0.1568, 0.3287, 0.6636], ["O", 0.9407, 0.8438, 0.788], ["O", 0.1692, 0.6891, 0.9106], ["Zr", 0.8099, 0.9803, 0.9275], ["Sc", 0.7898, 0.4699, 0.7593], ["O", 0.5922, 0.4723, 0.7354], ["O", 0.1523, 0.9415, 0.9112], ["O", 0.8339, 0.1642, 0.9614], ["O", 0.6284, 0.3418, 0.7879], ["O", 0.688, 0.833, 0.6657], ["O", 0.4183, 0.9249, 0.8924], ["O", 0.3412, 0.2615, 0.9054], ["O", 0.5159, 0.0504, 0.7811], ["O", 0.6647, 0.3282, 0.9636], ["Zr", 0.3447, 0.0026, 0.698], ["O", 0.0109, 0.5093, 0.6655], ["O", 0.8529, 0.797, 0.9087], ["O", 0.2845, 0.1426, 0.727], ["O", 0.1651, 0.3438, 0.9638], ["O", 0.1305, 0.8761, 0.7229], ["Zr", 0.348, 0.4168, 0.872], ["O", 0.4824, 0.0003, 0.9614], ["O", 0.754, 0.0708, 0.8361], ["O", 0.9588, 0.594, 0.784], ["O", 0.8529, 0.6378, 0.8514], ["Zr", 0.2662, 0.7442, 0.8667], ["O", 0.1492, 0.6467, 0.8268], ["O", 0.0112, 0.0977, 0.9042], ["Zr", 0.6215, 0.0376, 0.8727], ["O", 0.4022, 0.8925, 0.7246], ["Zr", 0.1683, 0.194, 0.9342], ["O", 0.7612, 0.0391, 0.7786], ["O", 0.1957, 0.8498, 0.7848], ["O", 0.1886, 0.8998, 0.8469], ["O", 0.0401, 0.1222, 0.7865], ["Zr", 0.9477, 0.2066, 0.7556], ["Zr", 0.4674, 0.2596, 0.7569], ["O", 0.3655, 0.4731, 0.8268], ["O", 0.0012, 0.0192, 0.9615], ["O", 0.3825, 0.3857, 0.7709], ["O", 0.8314, 0.7268, 0.714], ["Zr", 0.1621, 0.4975, 0.6944], ["O", 0.6104, 0.7689, 0.7324], ["O", 0.3301, 0.1667, 0.9614], ["O", 0.333, 0.6623, 0.9625], ["O", 0.3931, 0.6902, 0.7753], ["O", 0.4918, 0.0224, 0.6657], ["O", 0.7324, 0.0524, 0.7206], ["O", 0.5385, 0.1414, 0.8407], ["Zr", 0.1639, 0.1896, 0.6955], ["O", 0.4316, 0.8607, 0.8343], ["O", 0.5815, 0.5151, 0.8761], ["O", 0.767, 0.1362, 0.906], ["Sc", 0.8451, 0.9602, 0.8111], ["O", 0.9984, 0.0579, 0.7277], ["Zr", 0.0105, 0.7447, 0.819], ["Zr", 0.158, 0.6071, 0.7758], ["Sc", 0.7922, 0.3045, 0.9329], ["O", 0.9327, 0.9117, 0.848], ["O", 0.2174, 0.2208, 0.8493], ["Zr", 0.1788, 0.5281, 0.9359], ["O", 0.8504, 0.6652, 0.9627], ["O", 0.9985, 0.0157, 0.6677], ["O", 0.1989, 0.3977, 0.9064], ["O", 0.5589, 0.1985, 0.7206], ["O", 0.1523, 0.8164, 0.9626], ["O", 0.3154, 0.6437, 0.6663], ["O", 0.9793, 0.3051, 0.7136], ["Sc", 0.2314, 0.2927, 0.8033], ["Zr", 0.365, 0.0003, 0.8148], ["O", 0.3076, 0.1571, 0.6667], ["Zr", 0.9814, 0.7262, 0.9274], ["Zr", 0.1154, 0.9753, 0.7611], ["O", 0.1164, 0.4005, 0.7784]]}, "definitions": "The barrier for holes is the channel's valence edge less the insulator's, and that for electrons is the insulator's conduction edge less the channel's. By our own rule, the glass's valence edge passes over one filled level for every 20 anions, which in oxides usually puts it 0.2 to 0.7 eV under the highest, and with nitrogen can put it further. Its conduction edge passes over up to as many empty levels that are spread over fewer than ten atoms.", "run_times": ["r²SCAN and HSE06 on the channel's crystal (8 atoms): 8 s on 16 vCPUs (Intel Xeon).", "melt, quench and vibrations of the glass with PET-MAD, 6 runs (97 atoms): 780 to 2,124 s each on 4 vCPUs (AMD EPYC, Intel Xeon).", "r²SCAN relaxation of the glass in the DFT code, 6 runs (97 atoms): 97 to 454 s each on 16 vCPUs (Intel Xeon).", "levels of the glass in the DFT code, once with HSE06 and twice with dielectric-dependent PBE0, 6 runs (97 atoms): 196 to 343 s each on 16 vCPUs (AMD EPYC, Intel Xeon).", "melt and quench of the insulator on the channel with PET-MAD, 10 runs (274 atoms): 585 to 1,461 s each on 16 vCPUs (AMD EPYC, Intel Xeon).", "r²SCAN relaxation of the stack in the DFT code, 10 runs (370 atoms): 207 to 646 s each on 16 vCPUs (AMD EPYC, Intel Xeon)."]}